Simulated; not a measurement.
{"formula": "Sr5In3", "space_group": "I4/mcm", "property": "phonon-limited electrical resistivity", "method": {"name": "An attempt at harmonic phonons and their coupling to the electrons by linear response in r²SCAN, without spin–orbit coupling, and then at the Boltzmann equation, whose result our own script scales to the converged plasma energy", "program": "dft", "known_error": "In our tests it gave 0.35 to 1.6 times the measured resistivities of 37 compounds, and typically 0.85 times."}, "notes": ["The DFT code relaxed the crystal again in r²SCAN, where its volume is the same. Linear response gave its harmonic phonons and their coupling to the electrons, on a mesh that stands for a supercell 12 Å wide. The electrons' smearing of 0.4 eV, with which the phonons were calculated, can hide a weak charge-density wave. For the sums over the Fermi surface, the phonons and their coupling were interpolated onto a much denser mesh."], "caution": "Some of these results are doubtful; see the notes after them.", "values": {"resistivity_300K_microohm_cm": null}, "structure": {"cell": {"a": 8.778, "c": 16.511}, "sites": [["Sr", "4c", 0, 0, 0], ["Sr", "16l", 0.1772, 0.6772, 0.1446], ["In", "4a", 0, 0, 0.25], ["In", "8h", 0.3865, 0.8865, 0]], "relaxed_in": "r²SCAN", "starting_structure": "a measured one from the Crystallography Open Database"}, "ground_state": {"method": "r²SCAN", "program": "dft", "energy_above_hull_meV_per_atom": 9, "magnetic_order": "ferromagnetic", "kind_of_order_is_decided_in_this_method": false}, "notes_on_the_results": {"notes": ["No value is given. The ground state has moments, which a run in PBEsol didn't keep, and this calculation is of the crystal without them.", "The run's numbers follow all the same. They may be far off.", "By the Boltzmann equation, phonons give a perfect crystal 89.2 μΩ cm at 300 K, as the inverse of its mean conductivity. It is 91.5 in the plane of a and b, and 84.9 along c.", "Carriers, in r²SCAN: a plasma energy of 2.08 eV, 0.68 states per eV per atom at the Fermi level, and a root mean square speed of 0.31 × 10⁶ m/s. The plasma energy is a root mean square over directions. It is 2.05 in the plane of a and b, and 2.14 along c. The density of states is averaged over much less than 0.1 eV, and a mean over that range differs from it.", "Scattering: λ = 0.29, and λ_tr = 0.30 with each collision counted by how much it turns the current. Half of λ_tr comes from phonons under 7.7 meV. The lifetime, by Drude's formula, is 12.7 fs.", "In μΩ cm, the resistivity is 1207 λ_tr over the square of the plasma energy in eV, times 0.99 for how fully 300 K excites the phonons, and times 1.07 for the rest: the current favours the states that scatter least, and the bands change within kT of the Fermi level. With only the temperature and the phonons' excitation changed, as in Ziman's formula, it rises by 0.339% per K at 300 K, and falls to 20.3 μΩ cm at 77 K, where that formula errs high. Half of the resistivity at 77 K comes from phonons under 7.4 meV.", "The mean free path, weighted by the current, is 4.48 nm. A square wire 8 nm wide along c, the best of three directions at right angles, would have 127 μΩ cm, if its walls scatter every electron diffusely. Wires in other directions may differ: in our two tests on cubic metals, they gave up to 7% more in NiAl, and about twice as much in ReO₃.", "By Drude's formula, the resistivity is scaled from the plasma energy on the Fermi surface's mesh to the converged one. The mean free path isn't scaled, and its change with the mesh isn't given. With an eighth of the points on the mesh for the Fermi surface, the resistivity comes out within 1%, and the wire's differs by 1%. The full mesh's density of states is within 3% of the converged one. The phonons' own mesh wasn't refined. At q = (0.5, 0, 0.5) in the reciprocal axes of the cell that is given, where a distortion would double the primitive cell, the phonons are merely interpolated, so an instability there could be missed.", "The remaining notes are on the crystal's structure and ground state.", "The magnetic order is undecided, since a rougher run with opposed spins, which are slight within the atomic spheres, ended near or below parallel spins and wasn't followed up. DFT often gives a metal weak moments that the real one lacks, so this one's may not be real."]}, "run_times": {"this_property": ["r²SCAN single point (16 atoms, 16 k-points): 10 s on 4 vCPUs (AMD EPYC).", "r²SCAN relaxation, 2 runs (16 atoms): 9 s (75 k-points, 4 steps) and 11 s (147 k-points, 2 steps) on 16 vCPUs (AMD EPYC).", "r²SCAN DFPT electron–phonon coupling with its ground state, Boltzmann resistivity and Eliashberg equations (16 atoms, 108 k-points, 4-point q-mesh, 2,048-point fine k- and q-mesh): 64 min on 60 vCPUs (Intel Xeon).", "Together these used 64 vCPU-hours."]}}